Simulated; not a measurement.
{"formula": "LiNb6Cl19", "space_group": "Pmma", "property": "point defect", "of": {"defect": "Se on Cl's site", "site": ["Cl", "4j", 0.1547, 0.5, 0.9345]}, "method": {"name": "r²SCAN+rVV10 supercell at one k-point, searched from several starting structures in PBEsol, corrected for its size, and set against HSE06's band edges", "program": "VASP 6.6.1, with our DFT code for the band edges and the permittivity, our DFT code for the search for higher spins, and pydefect 0.10.1 for the correction", "known_error": "Twenty-four acceptors' levels were 0.26 eV from measured ones on average, and mostly too deep; formation energies were 0.5 eV off for Schottky and Frenkel pairs, nearly all in halides, and a like calculation of neutral oxygen vacancies was 0.8 eV off."}, "notes": ["Charges from +1 to −1 were calculated, in a supercell of 104 atoms whose images lie 9.3 Å apart. There, at one mean-value k-point, away from Γ, VASP relaxed ten defect structures with PBEsol, and then, with r²SCAN+rVV10, the best at each charge that the defect held. A relaxation stops, often at its first step in the second functional, once it is predicted to gain under 4 meV more in the first or 8 meV in the second, and that gain is counted. One that runs out of steps may have up to 50 meV left. The size correction (after Kumagai and Oba) uses a static permittivity of 4.1 to 7.5 by axis. Of three sites it is on the one that is lowest at a charge of −1, by 0.41 and 1.18 eV in PBEsol. Its other charges were started only there, and on another site its levels may differ. Of the eight sites that Cl has, only three were calculated.", "Only the nearest neighbours are listed, so longer bonds may be left out."], "caution": "Some of these results are doubtful; see the notes after them.", "values": {"host_band_gap_eV": 1.68, "stable_charges": null, "transition_levels": [{"charges": "+1/0", "above_valence_band_eV": null, "below_conduction_band_eV": null}, {"charges": "0/-1", "above_valence_band_eV": 1.13, "below_conduction_band_eV": 0.56}], "formation_energy_with_fermi_level_at_valence_band_top_eV": {"+1": null, "0": 0.4, "-1": 1.53}, "formation_energy_with_fermi_level_in_mid_gap_eV": 0.4, "growth_for_these_energies": {"favours_the_defect": "most", "chemical_potentials_from_elements_at_0_K_eV": {"Se": -0.8, "Cl": -1.45}, "in_equilibrium_with": ["solid LiCl from the Materials Project", "solid NbCl₄ from the Materials Project", "solid Nb₃SeCl₇ (structure by analogy)"]}, "unpaired_electrons": {"+1": null, "0": 1, "-1": 0}, "capture_of_a_carrier": {"charge_before": -1, "captures": "hole", "zero_phonon_line_eV": 1.13, "relaxation_energy_eV": null, "mean_phonon_energy_meV": null, "huang_rhys_factor": null, "classical_barrier_to_nonradiative_capture_eV": null, "emission_peak_if_radiative_eV": null, "emission_width_at_300_K_eV": null}}, "structure": {"cell": {"a": 28.051, "b": 6.772, "c": 6.411}, "sites": [["Li", "2a", 0, 0, 0], ["Nb", "4j", 0.1893, 0.5, 0.2832], ["Nb", "8l", 0.1057, 0.2879, 0.1561], ["Cl", "2f", 0.25, 0.5, 0.5806], ["Cl", "4i", 0.0557, 0, 0.3099], ["Cl", "4i", 0.1534, 0, 0.0119], ["Cl", "4j", 0.0505, 0.5, 0.3373], ["Cl", "4j", 0.1547, 0.5, 0.9345], ["Cl", "4k", 0.25, 0.2619, 0.1356], ["Cl", "8l", 0.0552, 0.2539, 0.8573], ["Cl", "8l", 0.1507, 0.2456, 0.4795]], "relaxed_in": "r²SCAN+rVV10", "starting_structure": "a measured one from the Crystallography Open Database"}, "ground_state": {"method": "r²SCAN+rVV10", "program": "our DFT code", "energy_above_hull_meV_per_atom": 0, "magnetic_order": "none"}, "notes_on_the_results": {"notes": ["Aligned by the mean electrostatic potential, HSE06's valence-band top lies 0.39 eV below r²SCAN+rVV10's, and its conduction-band bottom 0.35 eV above r²SCAN+rVV10's, whose gap is 0.94 eV with the supercell's settings. Unless it is said below, a deep level stays put while those edges move, so its depth changes by that edge's shift.", "At a charge of −1, it has 3 Nb at 2.49 Å, where Cl had 3 Nb at 2.44 Å. At a charge of 0, with one unpaired electron and 55% of the atoms' spin on one Nb, it has 3 Nb at 2.49 to 2.53 Å, where Cl had 3 Nb at 2.44 Å. At a charge of +1, it has 3 Nb at 2.47 to 2.56 Å, where Cl had 3 Nb at 2.44 Å.", "Where a closed shell's last filled and first empty orbitals lay close in energy and were at least partly localised, our DFT code relaxed it in r²SCAN+rVV10 both without spin and as a triplet. For the charge of +1, where they lay 0.03 eV apart, the triplet puts a hole into the valence band, and so isn't counted as a state of the defect; its total energy is 0.08 eV lower than the closed shell's. With the true, wider gap the defect might hold such a triplet, so the spin at +1 is unsure in r²SCAN+rVV10. For the charge of −1, where they lay 0.04 eV apart, the triplet lies 0.56 eV higher than the closed shell once the spread carriers have moved with the band edges (0.21 eV higher before). No state with opposed spins and no net moment was sought.", "At a charge of −1 the defect can capture a hole from the valence-band top, which frees 1.13 eV. The energy that the atoms then give to phonons is uncertain, since before they move the captured carrier may lie partly in a band, so it isn't given, and nor is what follows from it. Any error in HSE06's gap passes into these energies.", "This method gives each carrier all of its band edge's move from r²SCAN to HSE06, or none of it, though a carrier may really take a part. Carriers that several atoms near the defect share are given none, which may leave the calculated state too low at a charge of +1 and 0. So the energy at a charge of +1 turns on that, and isn't settled. That leaves the list of stable charges and the level (+1/0) unsettled.", "These numbers aren't settled, and are only for information. The charges that came out stable are +1, 0 and −1. With the Fermi level at the valence-band top, the formation energy came out at 0.18 eV at a charge of +1. Counted from the valence-band top, the runs put the level (+1/0) at 0.22 eV.", "Cl₂ is taken as no richer than at 1000 K and 1 bar, and all else is at 0 K. With the Fermi level less than 0.16 eV below the conduction-band bottom its energy is below zero, so it would form until it had pushed the Fermi level back.", "The remaining notes are on the crystal's structure and ground state.", "At its size, the gap in r²SCAN+rVV10 is typically 20 to 40% too narrow, by our tests, and can be under half the real one."]}, "run_times": {"this_property": ["Our DFT code, r²SCAN single point, 2 runs (52 atoms): 12 s (12 k-points) and 36 s (32 k-points) on 16 vCPUs (AMD EPYC).", "Our DFT code, r²SCAN single point with band energies, 4 runs (52 atoms): from 22 s (25 k-points, bands at 4 k-points) to 43 s (24 k-points, bands at 62 k-points) on 16 vCPUs, summing to 2.3 min.", "Our DFT code, HSE06 single point with band energies (52 atoms, 9 k-points, bands at 2 k-points): 10 min on 32 vCPUs (Intel Xeon).", "Our DFT code, r²SCAN DFPT Γ-point phonons, permittivity and Born charges with their ground state (52 atoms, 24 k-points, further k-points of its own for the field's response): 15 min on 16 vCPUs (Intel Xeon).", "pydefect, finite-size charge corrections, 13 runs: 2 to 4 s each on 4 vCPUs, summing to 46 s.", "Our DFT code, r²SCAN+rVV10 relaxation of a supercell's atoms, to compare its spins, 2 runs (104 atoms, 1 k-point, 3 steps): 3.9 to 8.7 min each on 4 vCPUs (Intel Xeon).", "Our DFT code, r²SCAN+rVV10 relaxation of a supercell's atoms, to compare its spins, 2 runs (104 atoms, 1 k-point, spin-polarised): 2.2 min (3 steps) and 2.3 min (4 steps) on 16 vCPUs (Intel Xeon).", "Its runs, timed or not, include those on the perfect crystal, and any on an element, but not those behind its hull of competing phases."]}}